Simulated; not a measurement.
{"formula": "LiCSO3F3", "space_group": "P2_1/c", "property": "refractive index and optical absorption", "method": {"name": "r²SCAN+rVV10 by independent particles, moved to HSE06's gap, without excitons, local fields, phonons or spin–orbit coupling", "program": "dft", "known_error": "In our tests on 54 crystals with direct gaps over 1.2 eV, it missed the refractive index measured below the gap by 3% on average, while Abbe numbers were about a quarter too high, and absorption near the edge was often only half the measured."}, "notes": ["Local fields would lower the index and the absorption most for light polarised perpendicular to its layers. In our tests on four layered semiconductors, that index less the one within the layers was 0.2 to 0.6 too high, so a large birefringence may be half the real one, and a small one many times too small or of the wrong sign.", "The onsets share the error of HSE06's gap. In our tests on 19 crystals other than halides to which it gave over 6 eV, HSE06 missed the measured gap, mostly an edge of absorption, by 0.65 eV on average, and was usually too narrow.", "The remaining notes are on the crystal's structure and ground state.", "The gap in r²SCAN+rVV10 is typically 20 to 30% too narrow, by our tests."], "values": {"refractive_index_at_long_wavelengths": 1.47, "electronic_permittivity": 2.16, "refractive_index_at_589_nm": 1.48, "refractive_index_at_589_nm_by_polarisation": {"at 6° from a": 1.46, "along b": 1.48, "nearly perpendicular to the ab plane": 1.49}, "birefringence_at_long_wavelengths": 0.038, "birefringence_at_589_nm": 0.039, "abbe_number": 86, "onset_of_direct_absorption_at_1_per_μm_eV": 9.21, "onset_above_band_gap_eV": 0.54, "onset_of_direct_absorption_at_10_per_μm_eV": 9.65, "direct_absorption_at_589_nm_per_μm": 0, "efficiency_of_an_ideal_solar_cell_0.5_μm_thick_by_direct_absorption_percent": 0.0}, "structure": {"cell": {"a": 9.801, "b": 4.977, "c": 9.484, "beta": 93}, "sites": [["Li", "4e", 0.1035, 0.1116, 0.0927], ["C", "4e", 0.3501, 0.722, 0.4109], ["S", "4e", 0.1843, 0.6038, 0.915], ["O", "4e", 0.091, 0.6815, 0.4542], ["O", "4e", 0.1554, -0.0049, 0.2735], ["O", "4e", 0.2063, 0.0993, 0.5227], ["F", "4e", 0.3403, 0.5159, 0.3221], ["F", "4e", 0.3838, 0.6316, 0.5408], ["F", "4e", 0.4457, 0.6102, 0.8703]], "relaxed_in": "r²SCAN+rVV10", "starting_structure": "a measured one from the Crystallography Open Database"}, "ground_state": {"method": "r²SCAN+rVV10", "program": "dft", "energy_above_hull_meV_per_atom": 135, "magnetic_order": "none"}, "notes_on_the_results": {"notes": ["Every transition is moved up by 1.29 eV, which makes the least direct gap 8.66 eV, as in HSE06. That is also its band gap.", "The transition across r²SCAN+rVV10's least direct gap, at Γ, is forbidden or nearly so: its Kane energy 2|p|²/m is under 0.01 eV. The first transition at that point whose mean Kane energy is 1 eV or more lies 0.97 eV higher.", "Direct absorption that is under 1 per μm, but can still matter in a thick piece, begins at the least direct gap of 8.66 eV.", "Some polarisation reaches 1 per μm at 9.18 eV, and at 9.31 eV all of them do, a spread of 0.14 eV. The first polarisation lies at 20° from a and the last perpendicular to the ab plane, 69° apart.", "Up to 16 eV, the mean ε₂, smoothed by 0.1 eV, has peaks of 4.1 at 11.3 eV, 1.7 at 12.6 eV and 1.8 at 14.3 eV.", "The remaining notes are on the crystal's structure and ground state.", "Its volume ends 7% smaller than in the measured structure from which it began. The calculation leaves out thermal and zero-point expansion."]}, "run_times": {"this_property": ["HSE06 single point with band energies (36 atoms, 12 k-points, bands at 5 k-points): 28 s on 16 vCPUs (AMD EPYC).", "r²SCAN+rVV10 single point with independent-particle optics (36 atoms, 40 k-points, 20-point k-mesh for the optics, 220 bands, k·p interpolation between the k-points): 35 s on 16 vCPUs (AMD EPYC).", "r²SCAN+rVV10 single point with independent-particle optics (36 atoms, 40 k-points, 1 k-point for the optics, 77 empty bands): 20 s on 16 vCPUs (AMD EPYC).", "Together these used 22 vCPU-minutes."]}}